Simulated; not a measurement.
{"formula": "Cu3B7O13Cl", "space_group": "F-43c", "property": "relaxed structure and formation energy", "method": {"name": "r²SCAN", "program": "dft", "known_error": "On oxides and halides in our tests, it missed measured formation enthalpies by 0.07 eV per atom and volumes by 1% on average. Its competing phases and elements may have used any of our builds. Put on one zero, their energies agreed within 0.13 meV per atom in nine of ten, but about one magnetic run in fifty ended in another state."}, "notes": ["The hull is built from a list of measured and predicted phases of these elements, in the same method. Most of those were relaxed by a learned potential and then loosely by DFT, which in a few left the potential's cell as it was.", "In our tests the cohesive energies of 22 transition metals missed by 0.4 eV per atom on average, and a compound carries its elements' errors in proportion.", "A label such as B1 counts that element's sites, in the structure's order.", "The formation energy is relative to fcc Cu, α-rhombohedral B, O₂ molecules and Cl₂ molecules.", "r²SCAN can choose the wrong magnetic order, or give one to a crystal that really has none."], "caution": "Some of these results are doubtful; see the notes after them.", "structure": {"cell": {"a": 11.924}, "sites": [["Cu", "24c", 0, 0.25, 0.25], ["B", "24d", 0.25, 0, 0], ["B", "32e", 0.0812, 0.0812, 0.0812], ["O", "8a", 0, 0, 0], ["O", "96h", 0.0172, 0.0995, 0.1804], ["Cl", "8b", 0.25, 0.25, 0.25]], "relaxed_in": "r²SCAN", "before_relaxation": {"source": "a calculated one from the Materials Cloud three-dimensional crystals database, as copied in the data set Massive Atomic Diversity", "space_group": "F-43c", "cell": {"a": 11.919}, "sites": [["Cu", "24c", 0, 0.25, 0.25], ["B", "24d", 0.25, 0, 0], ["B", "32e", 0.081, 0.081, 0.081], ["O", "8a", 0, 0, 0], ["O", "96h", 0.0167, 0.0996, 0.1803], ["Cl", "8b", 0.25, 0.25, 0.25]]}}, "values": {"formation_energy_eV_per_atom": -2.105, "energy_above_hull_meV_per_atom": 0, "cohesive_energy_eV_per_atom": 5.99, "band_gap_eV": 1.22, "gap_is_direct": false, "least_direct_gap_eV": 1.24, "density_g_per_cm3": 3.99, "volume_Å3_per_atom": 8.83, "magnetic_order": "antiferromagnetic", "kind_of_order_is_decided_in_this_method": true, "net_moment_μB_per_formula_unit": 0.0, "dimensions_of_bonding": 3, "is_polar": false, "nearest_neighbours_Å": {"B–O": 1.42, "Cu–O": 1.99, "Cu–Cl": 2.98}, "neighbours": {"Cu": "4 O at 1.99 Å and 2 Cl at 2.98 Å [CuO₄Cl₂ octahedron, uneven bonds, angles 84 to 96°]", "B1": "4 O at 1.46 Å", "B2": "4 O (3 at 1.42 and 1 at 1.68 Å)", "O1": "4 B at 1.68 Å", "O2": "2 B at 1.42 and 1.46 Å (115° apart) and 1 Cu at 1.99 Å", "Cl": "6 Cu at 2.98 Å"}, "shortest_distances_of_other_pairs_Å": {"Cu–B": 2.98}, "lowest_mixture_of_other_formulas": [{"formula": "CuB2O4", "space_group": "I-42d", "share_of_atoms": 0.729, "formation_energy_eV_per_atom": -2.092, "structure_is_from": "the Materials Project"}, {"formula": "B2O3", "space_group": "P3_121", "share_of_atoms": 0.208, "formation_energy_eV_per_atom": -2.544, "structure_is_from": "the Materials Project"}, {"formula": "CuCl2", "space_group": "C2/m", "share_of_atoms": 0.062, "formation_energy_eV_per_atom": -0.755, "structure_is_from": "the Materials Project"}], "energy_above_that_mixture_meV_per_atom": -2}, "notes_on_the_results": {"notes": ["A learned potential took the relaxation's first steps, and DFT finished it. Its relaxation looked for no distortion of lower symmetry, except any that an order of spins or orbitals brings. A separate calculation of its harmonic phonons, in the same method, gave an imaginary mode. That may mean that the crystal would distort at 0 K, but in a metal or a magnet it can also be only an error of that calculation. These values are for the structure as given.", "Through its 4 O and 2 Cl, Cu shares corners with 10 Cu (Cu–Cl–Cu 90 to 180°) and 8 B. Through its 4 O, B1 shares corners with 4 Cu and 4 B (B–O–B 115°). Through its 4 O, B2 shares corners with 3 Cu and 6 B (B–O–B 109 to 115°).", "Another structure of this formula, one built by analogy with a form of Zn₃B₇O₁₃Cl, in space group R3c, lies 3 meV per atom below the crystal, which counts as a tie, and has nearly the same volume.", "The band gap is indirect, from Γ to X. The least direct gap lies at X.", "Without a U, the gap in r²SCAN of a compound with moments on an open d shell can be several times too narrow."]}, "run_times": {"relaxation_and_ground_state": ["The learned potential PET-MAD, first guess at the structure, which DFT may not use (48 atoms): 13 s on 4 vCPUs (AMD EPYC).", "r²SCAN single point, 2 runs (48 atoms): 19 s (4×4×4 k-mesh, light settings) and 23 s (3×3×3 k-mesh, spin-polarised) on 4 vCPUs (AMD EPYC).", "r²SCAN single point, 11 runs (spin-polarised): from 12 s (48 atoms, 4×4×4 k-mesh, light settings) to 42 s (96 atoms, 32 k-points, light settings) on 16 vCPUs (AMD EPYC), summing to 4.8 min.", "r²SCAN relaxation, 4 runs (48 atoms, spin-polarised): from 24 s (5×5×5 k-mesh, 2 steps) to 85 s (5×5×5 k-mesh, 3 steps) on 16 vCPUs (AMD EPYC), summing to 3.1 min.", "r²SCAN single point with band energies, 2 runs (48 atoms, 5×5×5 k-mesh, spin-polarised): 66 s (bands at 26 k-points) and 79 s (bands at 43 k-points) on 16 vCPUs (AMD EPYC).", "Together these used 2.8 vCPU-hours."]}}